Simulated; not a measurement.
{"formula": "Pd4Pt3Zn", "space_group": "C2/m", "property": "Bader charges", "method": {"name": "r²SCAN, with Bader's analysis of the density", "program": "our DFT code", "known_error": "In our tests on over 100 crystals, our DFT code's and VASP's mean charges of an element differed by 0.01 e in the median, and by about 0.3 e at most, in perchlorates, where our DFT code's match a calculation with all the electrons."}, "notes": ["Sites are numbered by element in the order of the structure's list, and are given only where an element's atoms differ by 0.05 e or more.", "A Bader charge is not an oxidation state: in a salt it's usually smaller, and in an alloy it also counts how the atoms share the space.", "Our own script averages the atoms' charges, and gives any maximum of the density on a bond between two like atoms of a non-metal or metalloid to those atoms.", "Electrons between the atoms, as in an electride, count as an atom's unless the density has a maximum there.", "The values leave out spin–orbit coupling."], "caution": "The crystal's structure or ground state is in some doubt; see the notes after the results.", "structure": {"cell": {"a": 8.691, "b": 3.913, "c": 7.866, "beta": 117.26}, "sites": [["Pd", "4i", 0.246, 0, 0.8693], ["Pd", "4i", 0.2534, 0, 0.3788], ["Pt", "2a", 0, 0, 0], ["Pt", "4i", 0.4995, 0, 0.7488], ["Zn", "2c", 0, 0, 0.5]], "relaxed_in": "r²SCAN", "starting_structure": "a calculated one from the Alexandria database"}, "values": {"mean_charges_e": {"Pd": 0.02, "Pt": -0.23, "Zn": 0.64}, "charges_of_unlike_sites_e": {"Pd1": 0.06, "Pd2": -0.03, "Pt1": -0.15, "Pt2": -0.28}, "mean_basin_volumes_Å3": {"Pd": 14.5, "Pt": 16.7, "Zn": 10.7}}, "ground_state": {"method": "r²SCAN", "program": "our DFT code", "energy_above_hull_meV_per_atom": 32, "magnetic_order": "ferromagnetic", "kind_of_order_is_decided_in_this_method": false}, "notes_on_the_results": {"notes": ["The remaining notes are on the crystal's structure and ground state.", "The magnetic order is undecided, since the lowest states are too close to rank with confidence. DFT often gives a metal weak moments that the real one lacks, so this one's may not be real.", "The moments vanish in a run with spin–orbit coupling, so the magnetic order that is given may exist only without it."]}, "run_times": {"this_property": ["Our DFT code, r²SCAN single point with Bader charges (8 atoms, 810 k-points, spin-polarised): 59 s on 16 vCPUs (AMD EPYC)."]}}